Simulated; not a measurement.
{"formula": "VF3", "space_group": "C2/c", "property": "magnetocrystalline anisotropy and orbital moments", "method": {"name": "r²SCAN with spin–orbit coupling, in the projected form, by second variation, without the spins' canting", "program": "dft", "known_error": "Our tests hardly cover such a crystal, and so don't give its error. r²SCAN has no unique form for spins that can tilt. On 60 random magnets with small cells, in the DFT code but with older PAW data and coarser k-meshes, the spin–orbit part in its multicollinear form, which we trust less, differed from the projected form's by a median of 21%, and had the other sign for 6."}, "notes": ["The anisotropy field is 2K/M, the magnetic hardness is √(K/μ₀M²), and the bound on the energy product is for a coercivity as large as that field.", "The anisotropy is for 0 K, and includes the dipolar energy. We haven't tested the orbital moments against measurements.", "The remaining notes are on the crystal's structure and ground state.", "The crystal's structure is within 0.1 Å of space group R-3c.", "In our tests on five chlorides and bromides, the gap in r²SCAN with a U was up to 1.5 eV too narrow. We have tested no fluoride, whose gap may be several eV too narrow.", "r²SCAN+U can choose the wrong magnetic order, or give one to a crystal that really has none."], "caution": "Some of these results are doubtful; see the notes after them.", "structure": {"cell": {"a": 8.758, "b": 5.115, "c": 5.327, "beta": 122.7}, "sites": [["V", "4c", 0.25, 0.25, 0], ["F", "4e", 0, 0.636, 0.25], ["F", "8f", 0.1936, 0.0658, 0.2527]], "relaxed_in": "r²SCAN+U (U = 1 eV on V)", "starting_structure": "a calculated one from the Materials Project"}, "values": {"anisotropy_constant_MJ_per_m3": 0.16, "anisotropy_energy_meV_per_magnetic_atom": 0.051, "easy_axis": "[1 0 −1]", "hard_axis": "[0.52 0 1]", "direction_is_clear_of_the_known_error": null, "anisotropy_field_T": 0.88, "magnetic_hardness_parameter": 0.97, "bound_on_the_energy_product_kJ_per_m3": 43, "spin_magnetisation_T": 0.46, "orbital_moments_μB": {"spins along [1 0 −1]": {"V": -0.04}, "spins along b": {"V": -0.03}}}, "ground_state": {"method": "r²SCAN+U", "program": "dft", "energy_above_hull_meV_per_atom": 0, "magnetic_order": "ferromagnetic"}, "notes_on_the_results": {"notes": ["These values may be far off, even in sign, since it is an insulator whose V has 2 of one spin's d orbitals, and none of the other's, over 80% full.", "Spin–orbit coupling is added to the collinear state by second variation. In r²SCAN the spin moments within atomic spheres are V 1.53 μB. This calculation leaves out the U, so its moments and gap differ from the ground state's. Without spin–orbit coupling, and on a rough k-mesh, the gap is about 0.7 eV.", "The easiest direction comes out as [1 0 −1]. Spins along b cost 0.051 meV per magnetic atom more, and along [0.52 0 1], the hardest, 0.117. The barrier between the first two is K = 0.163 MJ/m³. In our tests on insulators semilocal functionals have missed by as much as this K, so which direction is easiest is in some doubt.", "In meV per magnetic atom, the energy along b less that along [1 0 −1] is made of +0.051 from spin–orbit coupling in second variation and +0.000 from the dipolar fields between the atoms (without a sample's shape). Half the change in each element's spin–orbit energy is V +0.047, F +0.004. That splits what two elements cause together equally between them, and would add up to the first part if second order were exact.", "Orbital moments are means over a site's atoms, projected on orthogonalised (Löwdin) atomic orbitals, in second variation, and positive where parallel to the atom's spin.", "The dipolar part is summed over the spin density of the run without spin–orbit coupling. It leaves out each atom's field on itself, taking an atom to be all the points that lie nearest to it. With touching spheres as the atoms, it would be −0.001 meV per magnetic atom, in place of +0.000.", "In its projected form, r²SCAN sees the spin density only along the direction that is being tested, so a tilt of the spins away from that direction has no exchange field. Symmetry lets the spins cant when they lie along some of these directions. The projected form leaves out the energy of that canting, which can exceed the whole anisotropy, and reverse its sign. Second variation in the multicollinear form, which includes canting but can also give an ion a false anisotropy, above all one of spin ½, would make the whole energy along b less that along [1 0 −1] +0.002 meV per magnetic atom, in place of +0.051.", "The finest k-mesh has 1,152 points, with a smearing of 0.05 eV. The directions are compared by their free energies at that smearing. The PAW data and the cutoff, of 627 eV, are the defaults of the DFT code."]}, "run_times": {"this_property": ["r²SCAN single point, 2 runs (8 atoms, spin-polarised): 15 s (105 k-points) and 18 s (144 k-points) on 4 vCPUs (Intel Xeon).", "NumPy and SciPy, dipolar sum over the spin density: 5 s on 4 vCPUs (Intel Xeon).", "r²SCAN single point with force-theorem magnetic anisotropy, continued from the converged state, 2 runs (8 atoms, 144 k-points, 1,152-point k-mesh for the non-self-consistent bands, spin-polarised): 1.9 to 2.4 min each on 4 vCPUs (Intel Xeon).", "Together these used 20 vCPU-minutes."]}}